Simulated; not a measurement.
{"step": "RhCl3* + Al* → RhCl2* + AlCl*", "covered_by": "Al*, 16 in the cell, or 15.8 a nm²", "face": "RhAl(110)", "about": "Part of a network of reactions for the thermal atomic layer deposition of RhAl on itself. The slab was cut from the crystal at rev-vdW-DF2's lattice (a = 2.990 Å), and is 6.4 Å thick, with its lowest 50% of atoms held and Al and Rh outermost. In rev-vdW-DF2 it had the lowest surface energy of 8 endings of 5 low-index faces that aren't polar, each in its smallest cell, at chemical potentials midway between those of the film's equilibria with its two neighbouring solids. In rev-vdW-DF2's tests of this slab with Cl, CO and an adatom, a finer k-mesh than the energies' moved an energy of adsorption by up to 0.04 eV (2.3%), a wider cell (where the site was the same) by 0.009 eV (0.5%), and more held layers by 0.06 eV (3.7%), where the percentages are of those energies' mean size.", "method": "Plane-wave PAW DFT in our DFT code. rev-vdW-DF2 made the structures and vibrations, from starts that learned potentials proposed, and r²SCAN+rVV10, optB88-vdW and RPBE are single points on those structures. optB88-vdW is close kin to rev-vdW-DF2, so their agreement shows little. RPBE has no dispersion, so it binds large fragments too weakly, to the slab and to each other. A star marks what is adsorbed. Energies are electronic, with no zero-point energy unless they say so. PET-MAD ran with D3 dispersion. The slab is Al32Rh32, with its lowest 32 atoms held, in a cell of 1.01 nm² by 27.5 Å, with a dipole correction. Its k-mesh is 2×2 shifted for structures and 3×3 for energies, which are extrapolated from a Gaussian smearing of 0.2 eV. Each energy had a search for lower electronic states. rev-vdW-DF2's also tested for a magnet, and the other methods have spin only where it found one. In a bond or a structure the slab's atoms are marked (s) and the layer's (l), and z is from the slab's highest atom under the layer alone. Atoms count as bonded within 1.22 times the sum of their covalent radii plus 0.1 Å, and hollows of different stacking aren't told apart. The layer serves as the surface. Its atoms stay near their places in the lowest arrangement found in which all touch the slab, and none of the slab's moves by over about 1.8 Å. Each energy is taken against that layer alone. Whatever the equation names is added to the whole layer. Whether such a layer would form, or last at a process's temperature, isn't tested here. Each reactant and product is at its lowest found, in a cell of its own with the whole layer. But RhCl3* was sought by landing the free molecule, so a lower form may lie behind a barrier. A path may pass through such a form, and the values still count from the given one.", "the_layer_alone_in_rev-vdW-DF2": {"copies_by_their_bonds": {"Al to 1 Al and 1 Rh": 4, "Al to 1 Al and 2 Rh": 4, "Al to 2 Al and 1 Rh": 4, "Al to 2 Al": 2, "Al to 2 Al and 2 Rh": 2}, "contacts_of_bonding_length_between_copies": {"Al–Al": 48}}, "search": "The learned potential PET-MAD began 36 scans and 80 guesses with the bonds half made, and refined the lowest.", "known_errors": ["Against 15 barriers of small molecules on Ru, Rh, Ir and NiAl, derived from measurements (three are those of functionals that match molecular beams, one of them RPBE), the mean absolute error was 0.41 eV (46% of the mean size) in rev-vdW-DF2, 0.50 (55%) in r²SCAN+rVV10, 0.35 (39%) in optB88-vdW and 0.16 (18%) in RPBE. On average rev-vdW-DF2 put the 7 from the gas 0.56 eV (77%) too low, the 5 splittings on the surface 0.29 eV (31%) too low and the 3 recombinations 0.28 eV (22%) too high. In rev-vdW-DF2, 29 differences between them of over 0.2 eV (0.87 on average) were 58% off, and 86% had the right sign. So rev-vdW-DF2 missed our pass mark (0.2 eV and 25%, with differences under 50% off and 85% right in sign). RPBE met it. Trends between faces are barely tested. No measured case had a halogen, a precursor or a large ligand, or was on Mo or a silicide.", "In all 26 whole reactions that were checked against tabulated enthalpies (of metal halides, carbonyls and RuO₄), all four methods put the way from the gaseous precursor to the film too far uphill, by a mean 1.6 to 1.9 eV a molecule (47% to 57% of the mean size). Their spread doesn't show this error, and how it's shared among the steps is unknown.", "That check is of clean faces. Among spectators only two values were checked, water's binding among O on Ru and CO's barrier to burning among O on Rh (with 0.44 of a layer, against the measured 0.5), and the mean absolute error was 0.18 eV (20% of the mean size) in rev-vdW-DF2, 0.33 (37%) in r²SCAN+rVV10, 0.18 (21%) in optB88-vdW and 0.27 (30%) in RPBE. These are too few for a pass.", "A lower arrangement may exist. A fragment that is no step's reactant has seldom had such a start.", "Of 161 random states and tops on covered faces, a search twice as long from another seed found one lower by over 0.1 eV for 29 (18%), by 1.12 eV at most, and only a higher one for 25. It found one for 1 of the 2 that had none.", "In 14 random cases with no spin in the narrower cells, VASP's r²SCAN+rVV10 gave the saddles' heights over their two ends within 0.008 eV of this program's on average (1.0% of their mean size), and 0.04 eV at worst."], "outcome": "Its barrier is unknown, which doesn't show that the step is slow. The search with the potential found no path from these reactants to these products.", "notes": ["RhCl3* has no energy on this layer, as no state was found in which both stay whole.", "The equation's Al* is a further atom on the whole layer, which is often bound more weakly than the layer's own, and its coverage isn't the layer's. Handing the same piece to the layer's own atoms is another step, the plain splitting."], "doubts": ["Some of these results are doubtful; see the notes after them."], "notes_on_the_results": {"doubts": ["Al* moves distant atoms of the slab or the layer by up to 0.61 Å, so its energy may include a change of the face itself."]}, "run_times": ["a search for a fragment's layers with the learned potential PET-MAD (84 atoms): 952 s on 16 vCPUs (AMD EPYC).", "anneals by molecular dynamics, and relaxations with a learned potential, and not DFT (80 atoms): 127 s on one shared H100.", "relaxations with a learned potential, and not DFT (80 atoms): 1 s on one shared H100.", "rev-vdW-DF2 relaxation of a slab in our DFT code, 2 runs (80 atoms): 39 to 60 s each on 16 vCPUs (AMD EPYC).", "rev-vdW-DF2 single point on a slab in our DFT code, with a search for lower electronic states (80 atoms): 218 s on 16 vCPUs (AMD EPYC).", "a search for a fragment's poses with the learned potential PET-MAD (84 atoms): 1,160 s on 16 vCPUs (Intel Xeon).", "a search for a step's saddles with the learned potential PET-MAD (85 atoms): 1,501 s on 16 vCPUs (Intel Xeon)."]}